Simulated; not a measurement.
{"formula": "BaLaPd10", "space_group": "Pmmm", "property": "optical response and colour of a metal", "method": {"name": "r²SCAN", "program": "dft", "known_error": "In our tests on 21 metals, its reflectance near 633 nm missed the measured one by 4 percentage points in the median, but by 19 to 28 in copper, TiN and AuAl₂, and in an earlier test by 38 in VN."}, "notes": ["The spectrum is that of independent particles, without local fields or spin–orbit coupling. The free electrons' damping isn't calculated, but taken as 0.1 eV. The transitions between bands are smeared by 0.1 eV, and their lifetimes, which would smooth peaks and dips, are left out.", "A reflectance is a flat surface's at normal incidence, and the colour is that of its mirror reflection in daylight. They and ε are means over polarisations. The film is free-standing and has that mean ε, and the sunlight is AM1.5G. The sphere is far smaller than the wavelength, and a value for a range is a mean over photon energy.", "r²SCAN misplaces the f levels of La, so the transitions from or to them are unreliable.", "The lowest plasmon is taken as the first energy at which ε₁ rises through zero with an ε₂ under 2, or under 5 if that zero is sharp. The strongest peak of energy loss can lie far higher."], "values": {"unscreened_plasma_energy_of_free_electrons_eV": 3.86, "least_unscreened_plasma_energy_over_polarisations_eV": 2.98, "polarisation_of_plasmon_and_onset": "along a", "lowest_plasmon_eV": 7.58, "interband_onset_eV": null, "reflectance_percent": {"450 nm": 55, "550 nm": 57, "633 nm": 58, "650 nm": 58}, "permittivity_at_633_nm": {"ε1": -3.5, "ε2": 20}, "interband_ε2": {"0.5 eV": 42, "0.75 eV": 31, "1 eV": 28, "1.25 eV": 33, "1.5 eV": 29, "2 eV": 20, "3 eV": 12, "5 eV": 6.3}, "plasmonic_quality_−ε1/ε2_at_633_nm": 0.17, "colour_CIELAB": {"L*": 80, "a*": 0, "b*": 2, "C*": 2}, "sunlight_absorbed_by_an_opaque_piece_percent": 40, "daylight_through_a_10_nm_film_percent": 24, "width_of_hyperbolic_range_eV": 0.0, "absorption_of_a_small_sphere_in_water_um2_per_um3": {"400 to 700 nm": 16, "700 to 1350 nm": 5.0}, "mean_interband_ε2_from_800_to_2500_nm": 31}, "structure": {"cell": {"a": 4.423, "b": 5.44, "c": 9.418}, "sites": [["Ba", "1a", 0, 0, 0], ["La", "1g", 0, 0.5, 0.5], ["Pd", "1d", 0.5, 0, 0.5], ["Pd", "1f", 0.5, 0.5, 0], ["Pd", "2q", 0, 0, 0.3411], ["Pd", "2r", 0, 0.5, 0.178], ["Pd", "4v", 0.5, 0.2524, 0.2559]], "relaxed_in": "r²SCAN", "starting_structure": "a calculated one from the Alexandria database"}, "ground_state": {"method": "r²SCAN", "program": "dft", "energy_above_hull_meV_per_atom": 0, "magnetic_order": "none"}, "notes_on_the_results": {"notes": ["The free electrons' plasma energy is 3.86 eV (4.8 along a, 3.6 along b and 3.0 along c). The plasmon is given for light polarised along a, where the crystal conducts best. That polarisation's ε₁ first rises through zero at 0.97 eV, but with an ε₂ of 25 that is too damped to count as a plasmon. The lowest zero that is sharp, or has little loss, is the plasmon at 7.58 eV. By axis, the lowest plasmons are: 7.58 eV (a zero at 0.97 eV is too damped) along a, none under 8 eV (a zero at 0.93 eV is too damped) along b and none under 8 eV (a zero at 0.95 eV is too damped) along c.", "For light polarised along a, the ε₂ of the transitions between bands is already over 1 at 0.3 eV, the lowest energy that is looked at, so no onset is given. A clear window, in which it stays under 1 just above the plasmon, is looked for only where the plasmon lies under 5 eV.", "At 633 nm, by axis, ε is −11 + 22i along a, 0.28 + 20i along b and 0.57 + 20i along c. Depending on the polarisation, it reflects 67% along a, 53% along b and 53% along c, a contrast of 14 points.", "The absorption of a small sphere of it in water has no strong, clear peak between 0.5 and 5 eV, but rises to 79 μm² per μm³ by 5 eV. The sphere's plasmon needs ε₁ near −3.5 and a small ε₂.", "From 7.58 eV to 8 eV, the highest that is looked at, ε₁ is negative for one polarisation and positive for another, and that is the widest of several such stretches. But to count as hyperbolic it has to be larger in size than ε₂ in both, and no such range is 0.05 eV wide. Within that stretch it comes nearest at 7.92 eV, where ε is 0.59 + 1.6i along a, −0.91 + 1.9i along b and −0.88 + 2.2i along c."]}, "run_times": {"this_property": ["r²SCAN single point with independent-particle optics (12 atoms, 280 k-points, 140-point k-mesh for the optics, 235 bands, k·p interpolation between the k-points): 4.8 min on 4 vCPUs (AMD EPYC)."]}}